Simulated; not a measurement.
{"step": "CH3OH* → CH2OH* + H*", "covered_by": "hfac*, 2 in the cell, or 1.3 a nm²", "abbreviations": {"hfac": "hexafluoroacetylacetonate, C5HO2F6"}, "face": "Ru(0001)", "about": "Part of a network of reactions for the thermal atomic layer deposition of Ru on itself. The slab was cut from the crystal at rev-vdW-DF2's lattice (a = 2.711, c = 4.276 Å), and is 6.4 Å thick, with its lowest 50% of atoms held. In rev-vdW-DF2's tests of this slab with Cl, CO and an adatom, a finer k-mesh than the energies' moved an energy of adsorption by up to 0.01 eV (0.5%), a wider cell (where the site was the same) by 0.01 eV (0.6%), and more held layers by 0.07 eV (3.3%), where the percentages are of those energies' mean size.", "method": "Plane-wave PAW DFT in our DFT code. rev-vdW-DF2 made the structures and vibrations, from starts that learned potentials proposed, and r²SCAN+rVV10, optB88-vdW and RPBE are single points on those structures. optB88-vdW is close kin to rev-vdW-DF2, so their agreement shows little. RPBE has no dispersion, so it binds large fragments too weakly, to the slab and to each other. A star marks what is adsorbed. Energies are electronic, with no zero-point energy unless they say so. PET-MAD ran with D3 dispersion. The slab is Ru100, with its lowest 50 atoms held, in a cell of 1.59 nm² by 25 Å, with a dipole correction. Its k-mesh is 2×2 shifted for structures and 3×3 shifted for energies, which are extrapolated from a Gaussian smearing of 0.2 eV. Each energy had a search for lower electronic states. rev-vdW-DF2's also tested for a magnet, and the other methods have spin only where it found one. In a bond or a structure the slab's atoms are marked (s) and the layer's (l), and z is from the slab's highest atom under the layer alone. Atoms count as bonded within 1.22 times the sum of their covalent radii plus 0.1 Å, and hollows of different stacking aren't told apart. Wavenumbers are with the slab held still, so by the reduced mass the stretch of a bond to one of its atoms is too low, by up to about half where that atom is much the lighter. The layer is held still too, so the stretch of a heavy atom's bond to one of its light atoms can be several times too low. The layer's copies are spectators, and whatever the equation names is added to them. Every structure has that same count, which stay whole on the slab but are arranged anew, and its energy is taken against the layer alone, as its own search arranged it, which needn't be the lowest way. What is added can squeeze the spectators into the rest of a small cell, which can cost more than on a wide face at this coverage. Only a metal atom that is added, bare or in a complex, may bond to spectators, and not if one of its ligands is their like. Any other bond to one counts as another species, and so as another step. Whether such a layer would form, or last at a process's temperature, isn't tested here. Each reactant and product is at its lowest found, in a cell of its own with the whole layer.", "the_layer_alone_in_rev-vdW-DF2": {"copies_by_their_bonds": {"C to 1 Ru (×2); C to 2 Ru; O to 2 Ru (×2)": 2}}, "search": "The learned potential PET-MAD began 18 scans and 40 guesses with the bonds half made, tried tops in 112 further arrangements of the spectators, and refined the lowest. DFT tried 3 of its lowest paths, and a lower one may exist. Moves between sites, of the spectators too, are taken to be faster than the step.", "known_errors": ["Against 15 barriers of small molecules on Ru, Rh, Ir and NiAl, derived from measurements (three are those of functionals that match molecular beams, one of them RPBE), the mean absolute error was 0.41 eV (46% of the mean size) in rev-vdW-DF2, 0.50 (55%) in r²SCAN+rVV10, 0.35 (39%) in optB88-vdW and 0.16 (18%) in RPBE. On average rev-vdW-DF2 put the 7 from the gas 0.56 eV (77%) too low, the 5 splittings on the surface 0.29 eV (31%) too low and the 3 recombinations 0.28 eV (22%) too high. In rev-vdW-DF2, 29 differences between them of over 0.2 eV (0.87 on average) were 58% off, and 86% had the right sign. So rev-vdW-DF2 missed our pass mark (0.2 eV and 25%, with differences under 50% off and 85% right in sign). RPBE met it. Trends between faces are barely tested. No measured case had a halogen, a precursor or a large ligand, or was on Mo or a silicide.", "That check is of clean faces. Among spectators only two values were checked, water's binding among O on Ru and CO's barrier to burning among O on Rh (with 0.44 of a layer, against the measured 0.5), and the mean absolute error was 0.18 eV (20% of the mean size) in rev-vdW-DF2, 0.33 (37%) in r²SCAN+rVV10, 0.18 (21%) in optB88-vdW and 0.27 (30%) in RPBE. These are too few for a pass.", "A lower arrangement may exist. A fragment that is no step's reactant has seldom had such a start.", "Of 161 random states and tops on covered faces, a search twice as long from another seed found one lower by over 0.1 eV for 29 (18%), by 1.12 eV at most, and only a higher one for 25. It found one for 1 of the 2 that had none.", "In 14 random cases with no spin in the narrower cells, VASP's r²SCAN+rVV10 gave the saddles' heights over their two ends within 0.008 eV of this program's on average (1.0% of their mean size), and 0.04 eV at worst."], "outcome": "The top is a saddle that was converged on DFT's forces, with a negative curvature along its mode. DFT relaxations from its two sides gave the structures before and after it. Those could stop at 0.05 eV/Å, so either may be a shelf and no true minimum.", "top_above_the_reactants_eV": {"covered": {"rev-vdW-DF2": 0.75, "r²SCAN+rVV10": 0.76, "optB88-vdW": 0.88, "RPBE": 0.99, "range": "0.24 eV, 28% of their mean size (0.13 eV without RPBE)"}, "clean": {"rev-vdW-DF2": 0.66, "r²SCAN+rVV10": 0.64, "optB88-vdW": 0.77, "RPBE": 0.88}}, "top_above_the_free_molecule_eV": {"covered": {"rev-vdW-DF2": -0.44, "r²SCAN+rVV10": -0.58, "optB88-vdW": -0.36, "RPBE": 0.66, "range": "1.24 eV, 243% of their mean size (0.22 eV without RPBE)", "signs": "differ, but only by RPBE's"}, "clean": {"rev-vdW-DF2": -0.1, "r²SCAN+rVV10": -0.27, "optB88-vdW": -0.01, "RPBE": 0.76}}, "top_above_the_products_eV": {"covered": {"rev-vdW-DF2": 0.92, "r²SCAN+rVV10": 1.01, "optB88-vdW": 0.89, "RPBE": 0.92, "range": "0.12 eV, 13% of their mean size (0.12 eV without RPBE)"}, "clean": {"rev-vdW-DF2": 0.91, "r²SCAN+rVV10": 0.99, "optB88-vdW": 0.87, "RPBE": 0.81}}, "reaction_energy_eV": {"covered": {"rev-vdW-DF2": -0.17, "r²SCAN+rVV10": -0.25, "optB88-vdW": -0.01, "RPBE": 0.06, "range": "0.31 eV, 253% of their mean size (0.24 eV without RPBE)", "signs": "differ, but only by RPBE's"}, "clean": {"rev-vdW-DF2": -0.25, "r²SCAN+rVV10": -0.35, "optB88-vdW": -0.1, "RPBE": 0.07}}, "rise_of_the_top_from_the_clean_face_eV": {"rev-vdW-DF2": -0.34, "r²SCAN+rVV10": -0.31, "optB88-vdW": -0.35, "RPBE": -0.1, "range": "0.25 eV, 91% of their mean size (0.04 eV without RPBE)", "signs": "agree"}, "rates": {"about": "By transition-state theory, at kT/h over the highest in free energy of the top and the two sides, with no tunnelling, diffusion or count of equivalent paths. Where two fragments meet, a constant is per site, and is to be multiplied by both coverages. The adsorbate's atoms vibrate harmonically on a rigid slab, with imaginary modes and those under 50 cm⁻¹ raised to that, which understates the entropy of what is loosely bound. They leave out the layer's own vibrations and the entropy of its arrangements.", "°C": [200, 300, 400], "forward": {"rev-vdW-DF2_zero_point_change_to_the_top_eV": -0.16, "rev-vdW-DF2_prefactor_over_the_top_at_300_°C_per_s": "7.6e+11", "log10_rate_constant_per_s": {"rev-vdW-DF2": [5.6, 6.7, 7.5], "r²SCAN+rVV10": [5.5, 6.6, 7.4], "optB88-vdW": [4.2, 5.6, 6.5], "RPBE": [3.1, 4.6, 5.7], "range": [2.5, 2.1, 1.8], "range_without_RPBE": [1.4, 1.1, 1.0]}}, "backward": {"rev-vdW-DF2_zero_point_change_to_the_top_eV": 0.02, "rev-vdW-DF2_prefactor_over_the_top_at_300_°C_per_s": "8.1e+12", "log10_rate_constant_per_s": {"rev-vdW-DF2": [2.8, 4.6, 5.9], "r²SCAN+rVV10": [1.9, 3.8, 5.2], "optB88-vdW": [3.1, 4.9, 6.1], "RPBE": [2.8, 4.6, 5.8], "range": [1.2, 1.1, 0.9], "range_without_RPBE": [1.2, 1.1, 0.9]}}, "from_the_gas": {"about": "Of an ideal gas that is trapped at every collision, and then either leaves or takes this step, on 15 sites a nm². It assumes a free way to where the path begins, which may be a ready hole in the layer, so the real chance may be orders of magnitude lower.", "collisions_per_site_and_s_at_10_Pa": [14000.0, 13000.0, 12000.0], "log10_chance_per_collision_if_the_way_in_is_free": {"rev-vdW-DF2": [-0.1, -0.4, -0.9], "r²SCAN+rVV10": [0.0, 0.0, -0.2], "optB88-vdW": [-0.4, -1.0, -1.4], "RPBE": [-11.1, -9.9, -9.1], "range": [11.1, 9.9, 8.9], "range_without_RPBE": [0.4, 1.0, 1.2]}}}, "in_rev-vdW-DF2": {"apart": {"CH3OH*": "O to 1 Ru", "CH2OH*": "C to 2 Ru; O to 1 Ru", "H*": "H to 3 Ru"}, "along_the_path": {"before": {"eV_against_the_top_on_the_structures_mesh": -0.7, "parting_C1–H2_Å": 1.1, "bonded": "O to 1 Ru"}, "top": {"eV_against_the_top_on_the_structures_mesh": 0.0, "parting_C1–H2_Å": 1.55, "bonded": "C to 1 Ru; H to 2 Ru; O to 1 Ru"}, "after": {"eV_against_the_top_on_the_structures_mesh": -0.35, "parting_C1–H2_Å": 2.26, "bonded": "C to 1 Ru; H to 3 Ru; O to 1 Ru"}}, "at_the_top": {"bonds_to_the_slab_Å": {"C1–Ru(s)": [2.29], "H2–Ru(s)": [1.72, 1.99], "O5–Ru(s)": [2.25]}, "own_bonds_Å": {"C1–H3": 1.1, "C1–H4": 1.1, "C1–O5": 1.44, "O5–H6": 1.0}, "bader_charge_e": -0.03, "bader_charges_e": {"C1": 0.26, "H2": -0.04, "H3": 0.07, "H4": 0.12, "O5": -1.05, "H6": 0.61}, "work_function_eV": {"the_layer_alone": 5.59, "with_it": 5.4}, "wavenumbers_cm-1": "892i 159 208 256 286 448 655 753 811 907 1106 1173 1327 1387 1590 2954 3024 3164", "to_the_nearest_spectators_Å": ["H6–O(l) 1.73", "H2–O(l) 2.60"], "structure_Å": "C1 0.00 0.00 2.11; H2 0.76 0.88 1.09; H3 0.57 0.62 2.83; H4 -1.06 -0.03 2.40; O5 0.59 -1.32 2.08; H6 -0.13 -1.98 2.28; Ru(s) -0.44 0.49 -0.08; Ru(s) 2.31 0.53 -0.12; Ru(s) 0.90 -1.80 -0.10; O(l) -1.29 -3.10 1.65; O(l) -0.49 3.09 1.65"}}, "notes": ["Some of the clean face's values are from a cell of another width."], "doubts": ["The barrier to getting through the layer from the gas has no estimate here, and may be what limits this step."], "run_times": ["a search for a fragment's layers with the learned potential PET-MAD (212 atoms): 6,185 s on 16 vCPUs (AMD EPYC).", "anneals by molecular dynamics, and relaxations with a learned potential, and not DFT (128 atoms): 89 s on one shared H100.", "relaxations with a learned potential, and not DFT (128 atoms): 2 s on one shared H100.", "rev-vdW-DF2 relaxation of a slab in our DFT code, 4 runs (128 atoms): 179 to 399 s each on 16 vCPUs (AMD EPYC, Intel Xeon).", "a run of our DFT code that needed more memory (128 atoms): 363 s on 16 vCPUs (AMD EPYC).", "rev-vdW-DF2 single point on a slab in our DFT code, with a search for lower electronic states (128 atoms): 447 s on 32 vCPUs (AMD EPYC).", "a search for a fragment's poses with the learned potential PET-MAD (106 atoms): 218 s on 16 vCPUs (AMD EPYC).", "a search for a step's saddles with the learned potential PET-MAD, 2 runs (106 to 134 atoms): 1,152 to 1,890 s each on 16 vCPUs (AMD EPYC).", "a search for a fragment's poses among spectators with the learned potential PET-MAD (134 atoms): 1,122 s on 16 vCPUs (Intel Xeon).", "rev-vdW-DF2 search for a saddle and its ends in our DFT code, with the learned potential PET-MAD choosing the steps (134 atoms): 2,418 s on 16 vCPUs (Intel Xeon).", "rev-vdW-DF2 single point on a slab in our DFT code, with a search for lower electronic states, 3 runs (128 to 134 atoms): 69 to 1,430 s each on 16 vCPUs (AMD EPYC, Intel Xeon).", "r²SCAN+rVV10 single point on a slab in our DFT code, with a search for lower electronic states, 2 runs (128 to 134 atoms): 574 to 968 s each on 16 vCPUs (Intel Xeon).", "optB88-vdW single point on a slab in our DFT code, with a search for lower electronic states, 2 runs (128 to 134 atoms): 141 to 195 s each on 16 vCPUs (AMD EPYC, Intel Xeon).", "RPBE single point on a slab in our DFT code, with a search for lower electronic states, 2 runs (128 to 134 atoms): 119 to 187 s each on 16 vCPUs (AMD EPYC, Intel Xeon).", "rev-vdW-DF2 force constants of an adsorbate by finite differences in our DFT code (134 atoms): 1,439 s on 16 vCPUs (AMD EPYC)."]}